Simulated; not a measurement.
{"fragment": "H", "formula": "H", "face": "HfSi(210)", "about": "Part of a network of reactions for the thermal atomic layer deposition of HfSi on itself. The slab was cut from the crystal at rev-vdW-DF2's lattice (a = 6.878, b = 3.778, c = 5.234 Å), and is 6.0 Å thick, with its lowest 42% of atoms held and Si outermost. In rev-vdW-DF2 it had the lowest surface energy of 39 endings of 9 low-index faces that aren't polar, each in its smallest cell, at chemical potentials midway between those of the film's equilibria with its two neighbouring solids. In rev-vdW-DF2's tests of this slab with Cl, CO and an adatom, a finer k-mesh than the energies' moved an energy of adsorption by up to 0.004 eV (0.2%), a wider cell (where the site was the same) by 0.009 eV (0.5%), and more held layers by 0.07 eV (4.1%), where the percentages are of those energies' mean size.", "method": "Plane-wave PAW DFT. rev-vdW-DF2 made the structures and vibrations, from starts that learned potentials proposed, and r²SCAN+rVV10, optB88-vdW and RPBE are single points on those structures. optB88-vdW is close kin to rev-vdW-DF2, so their agreement shows little, and RPBE has no dispersion, so it binds large fragments too weakly. A star marks what is adsorbed. Each fragment is alone in its cell on a clean face, where a film that grows is crowded and rough. Energies are electronic, with no zero-point energy unless they say so. The slab is Hf24Si24, with its lowest 20 atoms held, in a cell of 1.07 nm² by 20 Å, with a dipole correction. Its k-mesh is 2×2 shifted for structures and 3×3 for energies, which are extrapolated from a Gaussian smearing of 0.2 eV. Each energy had a search for lower electronic states. rev-vdW-DF2's also tested for a magnet, and the other methods have spin only where it found one. Free molecules and solids were relaxed in rev-vdW-DF2 too, in cells and meshes of their own, and each method has one cutoff for them and the slab. Atoms count as bonded within 1.22 times the sum of their covalent radii plus 0.1 Å, and hollows of different stacking aren't told apart. Wavenumbers are with the slab held still, so by the reduced mass the stretch of a bond to one of its atoms is too low, by up to about half where that atom is much the lighter.", "search": "The learned potential PET-MAD relaxed 32 starts, which were made by docking it at random sites. Another learned potential relaxed 48 more starts. DFT relaxed 5 of the proposed structures.", "known_errors": ["Against 9 binding energies of H, O and small molecules on Ru, Rh and Ir, derived from measurements, the mean absolute error was 0.33 eV (29% of the mean size) in rev-vdW-DF2, 0.49 (43%) in r²SCAN+rVV10, 0.33 (29%) in optB88-vdW and 0.29 (25%) in RPBE. In rev-vdW-DF2, all of them were too strong. RPBE's error is mostly that of NH₃ and two alkanes, which it binds too weakly or not at all. In rev-vdW-DF2, 7 differences between them of over 0.2 eV (0.61 on average) were 25% off, and 100% had the right sign. So rev-vdW-DF2 missed our pass mark (0.2 eV and 25%, with differences under 50% off and 85% right in sign). Trends between faces are barely tested. No measured case had a halogen, a precursor or a large ligand, or was on Mo or a compound.", "A random 75 early fragments were searched again, about three times as hard and from another seed. In rev-vdW-DF2 that found a state over 0.1 eV lower (3% of a mean formation energy) in 6 of them, by at most 0.8 eV. The larger ones among them had had about 50 to 65 starts on PET-MAD, where later ones have 112."], "formation_energy_eV": {"reaction": "0.5 H2(g) → H*", "rev-vdW-DF2": -0.23, "r²SCAN+rVV10": -0.27, "optB88-vdW": -0.21, "RPBE": -0.07, "range": "0.20 eV, 103% of their mean size (0.06 eV without RPBE)", "signs": "agree"}, "in_rev-vdW-DF2": {"bonded": "H to 2 Hf", "bonds_to_the_slab_Å": {"H1–Hf(s)": [1.99, 2.01]}, "bader_charge_e": -0.54, "work_function_eV": {"clean": 4.4, "with_it": 4.39}, "d_band_centre_of_the_bonded_atoms_when_clean_eV": 1.43, "largest_move_of_a_slab_atom_Å": 0.12, "wavenumbers_cm-1": "444 924 1331", "poses_and_their_eV_above_it_on_the_structures_mesh": [["H to 2 Hf", 0.0], ["H to 2 Hf", 0.02], ["H to 4 Hf", 0.07], ["H to 1 Hf and 1 Si", 0.3]], "structure_Å": "H1 0.00 0.00 0.48; Hf(s) 0.13 1.52 -0.83; Hf(s) -0.47 -1.70 -0.45"}, "run_times": ["a search for a fragment's poses with the learned potential PET-MAD (49 atoms): 42 s on 16 vCPUs (AMD EPYC).", "relaxations with a learned potential, and not DFT (49 atoms): 3 s on one shared H100.", "rev-vdW-DF2 relaxation of a slab, 6 runs (48 to 49 atoms): 36 to 93 s each on 16 vCPUs (AMD EPYC, Intel Xeon).", "rev-vdW-DF2 single point on a slab, with a search for lower electronic states, 3 runs (48 to 49 atoms): 19 to 487 s each on 16 vCPUs (AMD EPYC, Intel Xeon).", "r²SCAN+rVV10 single point on a slab, with a search for lower electronic states, 2 runs (48 to 49 atoms): 108 to 219 s each on 16 vCPUs (Intel Xeon).", "optB88-vdW single point on a slab, with a search for lower electronic states, 2 runs (48 to 49 atoms): 26 to 36 s each on 16 vCPUs (AMD EPYC, Intel Xeon).", "RPBE single point on a slab, with a search for lower electronic states, 2 runs (48 to 49 atoms): 28 to 42 s each on 16 vCPUs (AMD EPYC, Intel Xeon).", "rev-vdW-DF2 force constants of an adsorbate by finite differences in the DFT code (49 atoms): 151 s on 16 vCPUs (Intel Xeon)."]}